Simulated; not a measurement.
{"material": "amorphous SiO₂/largely crystalline HfO₂ with an oxide layer of 75% Lu and 25% Sn", "family": "dipole layers between amorphous silica and largely crystalline hafnia", "design": {"dopant": "Sn", "codopant": "Lu", "share": 75}, "added_cations_1e14_per_cm2": {"Lu": 5.44, "Sn": 1.81}, "method": "Learned potentials made this structure. NEP89 quenched the two films, and PET-MAD relaxed them, and then, with every mass set to 25 u, melted the middle of the stack at 5000 K, held it at 3200 K for 4.5 ps, cooled it to 1400 K in 9 ps and then to 100 K, and relaxed it. r²SCAN at 500 eV (PAW, Γ point, dipole correction) then relaxed it for up to 12 steps, towards 0.12 eV/Å. Atoms tagged 0 stayed where the potentials put them, and those tagged 2 moved as one body. The undoped stacks' and crystalline oxides' values were calculated beforehand in the DFT code, with the same PAW files. A threshold shift is the vacuum step of a blank, which is the same stack with a layer of HfO₂, less this stack's.", "check_against_measurements": "This method missed its check: for six elements, differences between mean shifts were 0.32 V off, where 0.25 was allowed and predicting no change gives 0.44. That supports a large change's direction, and not its size. The other quantities are unchecked. No measured shift was compared for Lu. No measured shift was compared for Sn.", "limits": "There is no silicon channel, gate metal or fixed charge, and the layer was put at the interface by hand. The potentials have no explicit long-range electrostatics. PET-MAD's energies favour large dipoles more than r²SCAN's do, so it probably exaggerates differences between layers. The slab's free faces can set its gap. The melt's height is fixed by an assumed volume for each oxide, which the added thickness mostly repeats.", "note": "This is one small glass. Its step scatters from glass to glass by 0.6 to 1.2 V, depending on the layer, so only the mean of many is a prediction. A state's shares are as the DFT code divides it among the atoms, and another division would give other shares.", "zero_of_the_shifts": "The blank only adds HfO₂ to HfO₂, which should shift nothing, yet its vacuum step lies 0.26 ± 0.05 V from that of the stack with no layer, for an unknown cause. So the zero of these shifts is unsure by about that much, and those from the blank were mostly more negative than the measured ones.", "threshold_shift_of_all_cells_V": {"mean": -0.332, "standard_error": 0.072, "cells": 120, "mean_from_the_stack_with_no_layer": -0.061}, "r2SCAN": {"vacuum_step_hafnia_less_silica_eV": -0.303, "slab_gap_eV": 1.894, "highest_filled_state_shares": {"O": 0.96, "Si": 0.0, "Hf": 0.04, "Sn": 0.0, "Lu": 0.0}, "lowest_empty_state_shares": {"O": 0.53, "Si": 0.06, "Hf": 0.03, "Sn": 0.37, "Lu": 0.01}, "threshold_shift_V": -0.696, "largest_force_left_eV_per_angstrom": 0.865, "dopants": {"Lu": {"effective_coordination_number": 5.78, "oxygen_bond_angstrom": 2.234, "share_of_its_oxygens_on_Si": 0.59, "share_of_its_oxygens_on_Hf": 0.37}, "Sn": {"effective_coordination_number": 5.45, "oxygen_bond_angstrom": 2.082, "share_of_its_oxygens_on_Si": 0.75, "share_of_its_oxygens_on_Hf": 0.08}}, "Si_O_Si_bridges": 37, "oxygens_on_one_Si": 22, "O_O_bonds": 0}, "structure_from_the_learned_potentials": {"cell_angstrom": [10.5, 10.5, 29.0], "elements": "O O Si Si Si Si O Si O O O Si O O O O O O O O Si Si Si Si O O O O O O O Si O O O O O O Si O Si O O O Si Si Si Si O O Si Si Si O O O Si O O O O O O Si Si Si O O O O O O Hf O O O Hf O Hf O O Hf Hf O Hf O O O O Hf O Hf Hf O O O O O O O O O O O O O O O O Hf O O Hf Hf O Hf O O O O Hf Hf Hf O Hf Hf Hf Hf O O O O O O Hf O O O O Hf Hf O O Hf Sn O O O O Lu O O Lu O O Lu Lu Sn O O O O Lu O Lu", "tags": "010000111110011101010010010000100010011011011011111011111011000100110000112111222221222122211122112221212111111212222112121212211211222112112121111111111111111111111", "positions_angstrom": [[1.488, 1.186, 6.835], [3.697, 1.565, 9.618], [5.208, 3.607, 6.179], [2.001, 6.512, 8.4], [0.108, 1.765, 7.529], [2.524, 10.424, 6.609], [8.804, 1.834, 10.672], [7.691, 0.744, 14.589], [6.059, 1.492, 11.192], [0.761, 1.08, 11.554], [8.763, 5.675, 16.013], [10.142, 4.735, 7.829], [2.964, 9.984, 8.128], [7.422, 9.574, 10.841], [4.432, 9.584, 10.226], [0.797, 4.338, 14.955], [0.076, 7.246, 5.036], [5.569, 9.857, 12.568], [6.92, 10.474, 6.048], [3.113, 0.233, 12.296], [5.449, 0.636, 6.382], [6.545, 5.991, 6.321], [7.511, 6.04, 12.778], [3.738, 6.014, 6.044], [5.057, 3.62, 7.795], [0.85, 9.454, 18.573], [7.717, 6.801, 5.565], [5.443, 2.107, 5.702], [2.614, 6.814, 5.211], [1.752, 9.341, 5.677], [2.134, 7.154, 9.883], [5.653, 4.68, 8.859], [9.348, 0.839, 7.02], [1.266, 7.563, 7.404], [8.728, 7.503, 9.796], [9.539, 5.99, 7.009], [3.376, 6.123, 7.629], [3.729, 8.187, 12.537], [9.056, 5.982, 10.226], [9.103, 8.836, 6.15], [4.106, 9.575, 11.828], [9.861, 9.956, 10.032], [10.342, 3.314, 7.049], [2.828, 2.85, 11.871], [7.936, 6.969, 16.615], [9.23, 7.217, 5.965], [2.089, 1.506, 12.391], [6.482, 6.868, 19.161], [4.445, 5.052, 9.938], [6.491, 3.658, 9.816], [10.146, 1.053, 10.404], [4.172, 0.146, 9.007], [1.361, 6.977, 11.304], [1.599, 1.646, 13.922], [7.96, 5.382, 11.285], [0.004, 6.032, 10.993], [6.758, 0.191, 11.802], [7.96, 9.428, 8.245], [0.35, 1.719, 9.092], [2.08, 2.339, 19.586], [6.523, 4.466, 5.753], [3.907, 4.44, 5.616], [3.986, 0.092, 5.862], [8.509, 9.132, 9.73], [1.427, 7.761, 5.787], [8.323, 10.082, 6.818], [0.244, 6.777, 18.291], [2.1, 5.95, 12.341], [5.176, 6.732, 5.854], [1.083, 5.178, 8.44], [6.45, 5.825, 7.971], [5.37, 0.556, 8.001], [10.464, 2.511, 14.646], [3.709, 0.332, 17.996], [7.557, 4.226, 22.142], [0.176, 1.272, 17.654], [3.905, 1.219, 19.757], [7.202, 3.413, 17.817], [7.558, 8.007, 23.521], [0.562, 6.76, 21.94], [4.058, 4.232, 22.152], [5.808, 5.342, 22.425], [4.056, 8.01, 23.527], [7.714, 6.465, 18.165], [5.808, 0.098, 22.434], [0.558, 4.231, 22.151], [9.307, 1.461, 23.914], [5.393, 3.95, 12.27], [2.307, 1.466, 23.921], [4.057, 2.762, 23.545], [5.808, 1.463, 23.912], [0.573, 0.934, 19.661], [5.557, 4.4, 18.403], [9.625, 3.336, 13.093], [2.308, 9.158, 23.958], [2.308, 3.91, 23.965], [4.498, 3.108, 19.389], [2.334, 0.039, 20.405], [9.304, 3.906, 23.963], [0.56, 9.485, 22.142], [4.05, 1.512, 21.958], [5.219, 6.638, 18.165], [2.306, 6.715, 23.905], [6.916, 9.915, 14.963], [7.556, 1.508, 21.956], [0.761, 4.237, 17.705], [4.03, 8.478, 15.88], [3.624, 4.726, 17.596], [5.655, 4.676, 16.277], [7.399, 3.981, 15.631], [2.269, 6.572, 16.267], [4.046, 6.761, 21.941], [7.49, 10.162, 19.71], [0.56, 8.008, 23.526], [5.81, 9.154, 23.953], [2.308, 0.104, 22.439], [7.558, 9.481, 22.135], [2.91, 7.871, 18.748], [9.712, 2.51, 19.74], [4.056, 9.485, 22.142], [4.302, 6.282, 16.364], [0.557, 2.761, 23.546], [2.749, 9.263, 17.365], [9.309, 6.711, 23.893], [8.943, 2.342, 18.0], [9.308, 5.342, 22.425], [2.307, 5.348, 22.43], [1.265, 7.541, 19.673], [5.751, 0.409, 20.279], [5.811, 3.908, 23.964], [6.991, 2.163, 14.938], [8.057, 0.504, 18.024], [5.806, 6.714, 23.892], [0.559, 1.513, 21.959], [7.558, 2.759, 23.542], [2.08, 5.612, 20.238], [9.373, 10.339, 20.354], [9.306, 9.151, 23.951], [6.217, 6.953, 12.654], [0.416, 5.77, 16.491], [9.309, 0.098, 22.435], [4.143, 6.355, 14.348], [7.556, 6.754, 21.938], [2.266, 4.168, 18.907], [4.557, 2.921, 10.78], [9.146, 4.788, 9.131], [7.779, 0.795, 12.912], [9.268, 0.752, 15.076], [6.535, 7.119, 15.799], [7.56, 3.121, 11.763], [0.387, 6.959, 14.59], [8.878, 8.241, 16.502], [10.087, 9.902, 16.771], [8.868, 6.823, 13.098], [1.43, 9.358, 15.795], [0.103, 5.288, 13.235], [2.358, 7.792, 14.416], [9.827, 8.586, 13.648], [9.214, 3.156, 16.149], [6.76, 8.36, 19.618], [6.17, 5.535, 20.09], [7.409, 4.726, 13.698], [4.346, 5.804, 12.288], [0.919, 8.244, 12.177], [5.635, 8.382, 14.362]]}, "structure_after_r2SCAN": {"cell_angstrom": [10.5, 10.5, 29.0], "elements": "O O Si Si Si Si O Si O O O Si O O O O O O O O Si Si Si Si O O O O O O O Si O O O O O O Si O Si O O O Si Si Si Si O O Si Si Si O O O Si O O O O O O Si Si Si O O O O O O Hf O O O Hf O Hf O O Hf Hf O Hf O O O O Hf O Hf Hf O O O O O O O O O O O O O O O O Hf O O Hf Hf O Hf O O O O Hf Hf Hf O Hf Hf Hf Hf O O O O O O Hf O O O O Hf Hf O O Hf Sn O O O O Lu O O Lu O O Lu Lu Sn O O O O Lu O Lu", "tags": "010000111110011101010010010000100010011011011011111011111011000100110000112111222221222122211122112221212111111212222112121212211211222112112121111111111111111111111", "positions_angstrom": [[1.488, 1.186, 6.835], [3.738, 1.547, 9.659], [5.208, 3.607, 6.179], [2.001, 6.512, 8.4], [0.108, 1.765, 7.529], [2.524, 10.424, 6.609], [8.797, 1.743, 10.675], [7.873, 0.306, 14.406], [6.177, 1.407, 11.317], [0.787, 1.076, 11.56], [8.99, 5.319, 15.968], [10.142, 4.735, 7.829], [2.964, 9.984, 8.128], [7.302, 9.381, 10.675], [4.509, 9.512, 10.141], [0.902, 3.987, 14.745], [0.076, 7.246, 5.036], [5.564, 9.705, 12.528], [6.92, 10.474, 6.048], [3.098, 0.004, 12.11], [5.449, 0.636, 6.382], [6.545, 5.991, 6.321], [7.664, 6.141, 12.839], [3.738, 6.014, 6.044], [5.057, 3.62, 7.795], [1.084, 9.017, 18.474], [7.717, 6.801, 5.565], [5.443, 2.107, 5.702], [2.614, 6.814, 5.211], [1.752, 9.341, 5.677], [2.086, 7.17, 9.922], [5.653, 4.68, 8.859], [9.348, 0.839, 7.02], [1.266, 7.563, 7.404], [8.825, 7.467, 9.684], [9.539, 5.99, 7.009], [3.376, 6.123, 7.629], [3.761, 7.974, 12.376], [9.137, 5.997, 10.209], [9.103, 8.836, 6.15], [4.15, 9.389, 11.721], [9.869, 9.895, 10.079], [10.342, 3.314, 7.049], [2.988, 2.688, 11.922], [8.133, 6.69, 16.335], [9.23, 7.217, 5.965], [2.206, 1.332, 12.324], [6.751, 6.608, 18.972], [4.475, 5.04, 9.959], [6.53, 3.652, 9.801], [10.161, 0.999, 10.403], [4.172, 0.146, 9.007], [1.39, 6.986, 11.401], [1.806, 1.345, 13.893], [8.117, 5.455, 11.362], [0.032, 6.072, 11.062], [6.788, -0.023, 11.725], [7.96, 9.428, 8.245], [0.345, 1.687, 9.097], [2.408, 1.984, 19.529], [6.523, 4.466, 5.753], [3.907, 4.44, 5.616], [3.986, 0.092, 5.862], [8.532, 9.077, 9.688], [1.427, 7.761, 5.787], [8.323, 10.082, 6.818], [0.503, 6.383, 18.186], [2.123, 5.87, 12.36], [5.176, 6.732, 5.854], [1.083, 5.178, 8.44], [6.45, 5.825, 7.971], [5.37, 0.556, 8.001], [10.606, 2.19, 14.395], [3.917, -0.08, 17.899], [7.861, 3.806, 22.041], [0.434, 0.894, 17.639], [4.191, 0.838, 19.673], [7.585, 3.201, 17.649], [7.862, 7.586, 23.42], [0.867, 6.34, 21.839], [4.362, 3.811, 22.051], [6.112, 4.922, 22.324], [4.36, 7.589, 23.426], [8.039, 6.514, 17.951], [6.112, -0.322, 22.333], [0.862, 3.81, 22.05], [9.611, 1.04, 23.813], [5.549, 3.872, 12.281], [2.611, 1.045, 23.82], [4.361, 2.341, 23.444], [6.112, 1.042, 23.81], [0.875, 0.619, 19.691], [5.846, 4.038, 18.268], [9.685, 3.081, 12.94], [2.612, 8.738, 23.857], [2.612, 3.49, 23.864], [4.859, 2.68, 19.208], [2.616, -0.354, 20.291], [9.608, 3.486, 23.862], [0.864, 9.064, 22.04], [4.354, 1.092, 21.857], [5.509, 6.327, 17.96], [2.61, 6.295, 23.804], [6.909, 9.721, 15.066], [7.86, 1.088, 21.855], [0.92, 3.753, 17.611], [4.051, 8.178, 15.759], [3.884, 4.358, 17.498], [5.914, 4.315, 16.125], [7.68, 3.653, 15.512], [2.448, 6.135, 16.166], [4.35, 6.34, 21.84], [7.755, 9.848, 19.722], [0.864, 7.588, 23.425], [6.114, 8.734, 23.852], [2.612, -0.316, 22.338], [7.862, 9.06, 22.034], [3.171, 7.511, 18.617], [10.052, 2.218, 19.727], [4.36, 9.065, 22.041], [4.5, 5.889, 16.247], [0.862, 2.341, 23.445], [2.889, 8.92, 17.317], [9.613, 6.29, 23.792], [9.322, 2.114, 17.976], [9.612, 4.921, 22.324], [2.611, 4.928, 22.329], [1.555, 7.09, 19.605], [6.014, 0.069, 20.177], [6.115, 3.487, 23.863], [7.428, 1.871, 14.593], [8.348, 0.231, 18.009], [6.11, 6.293, 23.791], [0.863, 1.092, 21.858], [7.862, 2.339, 23.441], [2.355, 5.212, 20.069], [9.69, 9.966, 20.238], [9.61, 8.731, 23.85], [6.264, 6.85, 12.617], [0.654, 5.331, 16.423], [9.613, -0.322, 22.334], [4.288, 6.075, 14.251], [7.86, 6.334, 21.837], [2.503, 3.761, 18.764], [4.694, 2.814, 10.82], [9.186, 4.766, 9.166], [8.005, 0.138, 12.776], [9.518, -0.082, 14.724], [6.725, 6.816, 15.559], [7.651, 3.144, 11.715], [0.462, 6.57, 14.594], [9.077, 7.976, 15.95], [10.138, 9.555, 17.049], [8.847, 7.195, 13.189], [1.251, 8.967, 15.534], [0.022, 5.062, 13.152], [2.499, 7.34, 14.291], [10.161, 8.395, 14.193], [9.464, 2.616, 15.974], [6.934, 8.081, 19.559], [6.556, 5.212, 19.835], [7.796, 4.759, 13.684], [4.442, 5.686, 12.155], [0.962, 8.184, 12.46], [5.676, 8.221, 14.311]]}, "run_times": ["melt and quench of 2 cells with the learned potential PET-MAD, 64 runs (165 atoms): 3,863 to 7,156 s each on 4 vCPUs (AMD EPYC).", "r²SCAN relaxation, 128 runs (165 atoms): 141 to 1,082 s each on 16 vCPUs (AMD EPYC, Intel Xeon).", "HSE06 single point, 4 runs (165 atoms): 471 to 678 s each on 16 vCPUs (AMD EPYC)."]}